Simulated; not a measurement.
{"formula": "CaMg2Ga", "space_group": "Cmcm", "property": "plasma frequency and Fermi velocity", "method": {"name": "r²SCAN", "program": "The DFT code and BoltzTraP2 26.3.1", "known_error": "In our tests on 28 metals, its plasma frequencies missed the measured ones by 13% in the median and were mostly too high, most of all in the magnets Fe and FeSn, at 1.7 and 2.6 times the measured."}, "notes": ["BoltzTraP2 interpolated the bands from 460 irreducible k-points. The sums over the Fermi surface are at 300 K, without spin–orbit coupling. The plasma frequency is Drude's, unscreened. All electrons are taken to have one mean free path λ, which isn't calculated. Correlations that make electrons heavier are left out."], "values": {"plasma_frequency_eV": 4.09, "rms_fermi_velocity_1e5_m_per_s": 5.71, "resistivity_times_mean_free_path_1e-16_ohm_m2": 18.0, "lowest_plasma_frequency_eV": 3.91, "highest_plasma_frequency_eV": 4.22, "resistivity_times_mean_free_path_along_best_axis_1e-16_ohm_m2": 17.8, "resistivity_times_mean_free_path_along_worst_axis_1e-16_ohm_m2": 18.4}, "structure": {"cell": {"a": 4.463, "b": 10.953, "c": 7.904}, "sites": [["Ca", "4c", 0, 0.0653, 0.25], ["Mg", "8f", 0, 0.3536, 0.0569], ["Ga", "4c", 0, 0.7779, 0.25]], "relaxed_in": "r²SCAN", "starting_structure": "a calculated one from the Alexandria database"}, "ground_state": {"method": "r²SCAN", "program": "dft", "energy_above_hull_meV_per_atom": 0, "magnetic_order": "none"}, "notes_on_the_results": {"notes": ["The plasma frequency is 4.22 eV along c, 4.15 along a and 3.91 along b, with a root mean square of 4.09. On their own k-mesh, these sums have 0.47 states per eV and atom at the Fermi level.", "The resistivity times λ is 17.8 × 10⁻¹⁶ Ω m² along c, 17.9 along a and 18.4 along b, with a harmonic mean of 18.0."]}, "run_times": {"this_property": ["r²SCAN single point with band energies (8 atoms, 240 k-points, bands at 88 k-points): 15 s on 4 vCPUs (AMD EPYC).", "r²SCAN single point with band energies, 4 runs (8 atoms, 240 k-points): from 9 s (bands at 320 k-points) to 11 s (bands at 460 k-points) on 16 vCPUs (AMD EPYC), summing to 41 s.", "BoltzTraP2, band interpolation and Boltzmann transport, 3 runs (8 atoms, 4 bands): from 5 s (88 irreducible k-points) to 5 s (460 irreducible k-points) on 4 vCPUs (AMD EPYC), summing to 15 s.", "Together these used 13 vCPU-minutes."]}}